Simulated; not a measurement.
{"formula": "CaAgAl4", "space_group": "C2/m", "property": "Bader charges", "method": {"name": "r²SCAN, with Bader's analysis of the density", "program": "our DFT code", "known_error": "In our tests on over 100 crystals, our DFT code's and VASP's mean charges of an element differed by 0.01 e in the median, and by about 0.3 e at most, in perchlorates, where our DFT code's match a calculation with all the electrons."}, "notes": ["Sites are numbered by element in the order of the structure's list, and are given only where an element's atoms differ by 0.05 e or more.", "A Bader charge is not an oxidation state: in a salt it's usually smaller, and in an alloy it also counts how the atoms share the space.", "Our own script averages the atoms' charges, and gives any maximum of the density on a bond between two like atoms of a non-metal or metalloid to those atoms.", "Electrons between the atoms, as in an electride, count as an atom's unless the density has a maximum there."], "structure": {"cell": {"a": 10.453, "b": 6.837, "c": 7.24, "beta": 111.46}, "sites": [["Ca", "4i", 0.1686, 0, 0.7911], ["Ag", "4i", 0.3957, 0, 0.2103], ["Al", "4g", 0, 0.2868, 0], ["Al", "4i", 0.1642, 0, 0.2516], ["Al", "8j", 0.113, 0.3038, 0.4423]], "relaxed_in": "r²SCAN", "starting_structure": "a calculated one from the Alexandria database"}, "values": {"mean_charges_e": {"Ca": 1.37, "Ag": -1.98, "Al": 0.15}, "charges_of_unlike_sites_e": {"Al1": 0.45, "Al2": 0.19, "Al3": -0.01}, "mean_basin_volumes_Å3": {"Ca": 14.9, "Ag": 29.7, "Al": 18.9}}, "ground_state": {"method": "r²SCAN", "program": "our DFT code", "energy_above_hull_meV_per_atom": 101, "magnetic_order": "none"}, "run_times": {"this_property": ["Our DFT code, r²SCAN single point with Bader charges (12 atoms, 384 k-points): 16 s on 16 vCPUs (Intel Xeon)."]}}